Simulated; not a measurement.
{"property": "binding energies and charge levels of a defect pair", "host": "wurtzite AlN", "formula": "AlN", "space_group": "P6_3mc", "defect": "Ti on a site of Al next to Zn on a site of Al", "symbol": "Ti_Al–Zn_Al", "method": "The defects' values and the gaps are calculated by DFT, and not measured. The main ones are the hybrid HSE06's, with PBE0's and r²SCAN's beside them where those were obtained. The program is the DFT code, a plane-wave PAW code, at 420 eV, with one mean-value k-point in each supercell. In every functional the cell is held at r²SCAN's lattice, and the host's sites and the distances between them are r²SCAN's. At each charge r²SCAN relaxed many starts in the small cell (sites, bonds made or broken, spins and random moves), and the best of those in the main cell. HSE06 then relaxed the best few at the charges that might be stable, with further starts where a carrier might settle on one atom. PBE0, whose gap is wider, relaxed HSE06's lowest states again. Charged cells have Kumagai and Oba's correction (Phys. Rev. B 89, 195205), by our own code, with the static permittivity. Band edges are the perfect crystal's in the same functional, a hybrid's from a coarse mesh plus r²SCAN's change to a fine one, and they aren't shifted to the measured gap. As a check of the size, r²SCAN's lowest structures were relaxed again in the large cell. There is no spin–orbit coupling, dispersion term or vibrational energy. Each run's spin is collinear and fixed. Open shells with no net spin were tried only on dangling bonds in a covalent crystal, or where some moments had turned over by themselves. Holes on separate anions were mostly tried only with parallel spins, so their net spin is undecided.", "known_error": "Against 60 measured levels of pairs, most of them in Si and none a deep one in an oxide, this method's HSE06 missed by 0.09 eV on average and by at most 0.42, so close levels or spins may be in the wrong order, and 14 of the 60 came out metastable or at or beyond a band's edge. Against 18 measured binding energies HSE06 missed by 0.21 eV on average and by at most 0.74, nearly always binding too strongly. Other functionals' values weren't checked against measurements. Levels in wide-gap oxides and nitrides are probably less sure, since they move with the share of exact exchange. The large cell moved about 95% of r²SCAN's levels and bindings by 0.09 eV or less, though it tends to move a layered host's further. Searching 61 defects again, with three times the random moves, found a lower state in HSE06 for 5 of them, by 0.2 to 0.5 eV, and at 7 of 183 stable charges.", "definitions": "The two parts are nearest neighbours of their kinds of site, and an interstitial lies beside its partner or on an atom beside it. A binding energy is the separate parts' energy less the pair's, so it's positive where they attract. At a fixed charge the parts share it in the cheapest way that their counted states allow, which may leave a hole (h⁺) or an electron (e⁻) to the crystal. At a given Fermi level each has its own stable charge, and electrons come and go at that level. A neutral defect is the lowest of its neutral state and its charged ones with their carriers given to the crystal, at the band's edge or self-trapped. Each charge has the lowest sites, shape and spin that were found for it, so a level may join states on unlike sites. Levels are thermodynamic. Stable charges, structures and unlabelled values are HSE06's. A level at or just beyond an edge is of a localised state, and may lie inside the real gap, above all where HSE06's is too narrow. Another functional's values are for the same charges, from its own valence band, and may lie outside its own gap. They're left out where no such state was obtained in it, or its lowest isn't counted. A state isn't counted if a carrier has over 30% of its weight spread on the far half of the atoms, so shallow, hydrogen-like levels are missing, and such a donor or acceptor shows as charged across the gap. Nor is one in which the host breaks down at an extreme charge, by joining its anions with more holes than the parts bring or by further atoms leaving their sites, though most that have a milder charge's shape do count, as do most pairs with v_O at +2. Such states weren't searched in full. A state's energy is its cell's less the perfect cell's, with its electrons exchanged at the valence band's top and no reservoir for its atoms. Its nearest atoms are in Å from its middle. An atom's moment is the spin in its share of the cell, which can be a neighbour's dangling bond's. A small v is a vacancy.", "notes_with_values_in_HSE06_unless_they_name_another_method": [], "band_gap_eV": {"HSE06": 5.6, "PBE0": 6.32, "r2SCAN": 4.88}, "binding_energies": {"at_fixed_charge": [{"reaction": "Ti_Al(+1) + Zn_Al(0) → Ti_Al–Zn_Al(+1)", "binding_eV": {"HSE06": 0.18, "PBE0": 0.18, "r2SCAN": 0.19, "r2SCAN_in_the_large_cell": 0.19}}, {"reaction": "Ti_Al(+1) + Zn_Al(-1) → Ti_Al–Zn_Al(0)", "binding_eV": {"HSE06": 0.68, "PBE0": 0.68, "r2SCAN": 0.68, "r2SCAN_in_the_large_cell": 0.68}}, {"reaction": "Ti_Al(0) + Zn_Al(-1) → Ti_Al–Zn_Al(-1)", "binding_eV": {"HSE06": 0.14, "PBE0": 0.14, "r2SCAN": 0.15, "r2SCAN_in_the_large_cell": 0.17}}], "by_fermi_level_in_HSE06": [{"fermi_level": "the valence band's top", "reaction": "Ti_Al(+1) + Zn_Al(+1) + e⁻ → Ti_Al–Zn_Al(+1)", "binding_eV": {"HSE06": 0.05}}, {"fermi_level": "mid-gap", "reaction": "Ti_Al(+1) + Zn_Al(-1) → Ti_Al–Zn_Al(0)", "binding_eV": {"HSE06": 0.68}}, {"fermi_level": "the conduction band's bottom", "reaction": "Ti_Al(-1) + Zn_Al(-1) → Ti_Al–Zn_Al(-1) + e⁻", "binding_eV": {"HSE06": -0.51}}], "between_neutral_defects_in_HSE06": {"binding_eV": {"HSE06": 3.34}, "with_their_carriers_in_the_crystal": []}, "further_apart_in_r2SCAN": {"charge": 0, "about": "Some pairings beyond nearest neighbours, on the nearest pair's kinds of site, each relaxed once at its spin, with no search. A negative energy means that it's bound more strongly.", "pairings": [{"sites_apart_Å": 4.37, "energy_above_the_nearest_pair_eV": {"r2SCAN": 0.27}}, {"sites_apart_Å": 4.37, "energy_above_the_nearest_pair_eV": {"r2SCAN": 0.28}}]}}, "stable_charges_in_HSE06": [1, 0, -1], "charge_transition_levels": [{"transition": "(+1/0)", "above_valence_band_eV": {"HSE06": 0.4, "PBE0": 0.76, "r2SCAN": 0.06, "r2SCAN_in_the_large_cell": 0.07}, "below_conduction_band_in_HSE06_eV": 5.2}, {"transition": "(0/-1)", "above_valence_band_eV": {"HSE06": 4.11, "PBE0": 4.48, "r2SCAN": 3.78, "r2SCAN_in_the_large_cell": 3.76}, "below_conduction_band_in_HSE06_eV": 1.49}], "levels_at_or_just_beyond_an_edge_in_HSE06": [{"transition": "(-1/-2)", "above_valence_band_eV": {"HSE06": 5.65, "PBE0": 6.03, "r2SCAN": 5.1, "r2SCAN_in_the_large_cell": 5.08}, "below_conduction_band_in_HSE06_eV": -0.05, "below_conduction_band_in_PBE0_eV": 0.29}], "parts_alone": {"Ti_Al": {"stable_charges_in_HSE06": [1, 0, -1], "charge_transition_levels": [{"transition": "(+1/0)", "above_valence_band_eV": {"HSE06": 3.56, "PBE0": 3.93, "r2SCAN": 3.25, "r2SCAN_in_the_large_cell": 3.25}, "below_conduction_band_in_HSE06_eV": 2.04}, {"transition": "(0/-1)", "above_valence_band_eV": {"HSE06": 4.95, "PBE0": 5.33, "r2SCAN": 4.4, "r2SCAN_in_the_large_cell": 4.38}, "below_conduction_band_in_HSE06_eV": 0.65}]}, "Zn_Al": {"stable_charges_in_HSE06": [1, 0, -1], "charge_transition_levels": [{"transition": "(+1/0)", "above_valence_band_eV": {"HSE06": 0.13, "PBE0": 0.48, "r2SCAN": -0.14, "r2SCAN_in_the_large_cell": -0.15}, "below_conduction_band_in_HSE06_eV": 5.47}, {"transition": "(0/-1)", "above_valence_band_eV": {"HSE06": 0.9, "PBE0": 1.27, "r2SCAN": 0.55, "r2SCAN_in_the_large_cell": 0.56}, "below_conduction_band_in_HSE06_eV": 4.7}]}}, "states": [{"method": "HSE06", "charge": 2, "stable_for_fermi_levels_eV": null, "net_spin_μB": 2, "structure": "One Ti lies on a 4-fold site of Al, with 4 N at 1.90 to 1.93 Å. One Zn lies on a 4-fold site of Al, with 4 N at 1.95 to 2.07 Å. Those two atoms are 3.04 Å apart. Its largest moments, in μB, are 0.51 on N, 0.46 on N, 0.45 on N and 0.11 on Zn.", "energy_eV": {"HSE06": -4739.329}, "of_which_Kumagai_Oba_correction_eV": 0.966}, {"method": "HSE06", "charge": 1, "stable_for_fermi_levels_eV": [0.0, 0.4], "net_spin_μB": 1, "structure": "One Ti lies on a 4-fold site of Al, with 4 N at 1.89 to 1.93 Å. One Zn lies on a 4-fold site of Al, with 4 N at 1.95 to 2.21 Å. Those two atoms are 3.02 Å apart. Its largest moments, in μB, are 0.61 on N.", "energy_eV": {"HSE06": -4739.731}, "of_which_Kumagai_Oba_correction_eV": 0.288, "nearest_atoms": ["Ti 0.80 -0.46 -1.20", "Zn -0.80 0.46 1.20", "N 0.89 -0.51 0.69", "N 2.37 0.46 -1.76", "N 0.79 -2.29 -1.76", "N -0.80 0.46 -1.74", "N -2.42 -0.52 0.73", "N -0.76 2.36 0.73", "N -0.77 0.45 3.40"], "next_state_found": {"method": "HSE06", "higher_by_eV": {"HSE06": 0.11}, "net_spin_μB": 1, "structure": "One Ti lies on a 4-fold site of Al, with 4 N at 1.88 to 1.93 Å. One Zn lies on a 4-fold site of Al, with 4 N at 1.95 to 2.19 Å. Those two atoms are 3.13 Å apart. Its largest moments, in μB, are 0.61 on N."}}, {"method": "HSE06", "charge": 0, "stable_for_fermi_levels_eV": [0.4, 4.11], "net_spin_μB": 0, "structure": "One Ti lies on a 4-fold site of Al, with 4 N at 1.86 to 1.93 Å. One Zn lies on a 4-fold site of Al, with 4 N at 2.00 to 2.08 Å. Those two atoms are 3.14 Å apart.", "energy_eV": {"HSE06": -4739.331}, "of_which_Kumagai_Oba_correction_eV": 0, "nearest_atoms": ["Ti 0.80 -0.46 -1.27", "Zn -0.80 0.46 1.27", "N 0.91 -0.52 0.58", "N 2.38 0.46 -1.85", "N 0.79 -2.29 -1.85", "N -0.80 0.46 -1.85", "N -0.76 2.35 0.61", "N -2.41 -0.52 0.61", "N -0.75 0.43 3.28"]}, {"method": "HSE06", "charge": -1, "stable_for_fermi_levels_eV": [4.11, 5.6], "net_spin_μB": 1, "structure": "One Zn lies on a 4-fold site of Al, with 4 N at 2.00 to 2.05 Å. One Ti lies on a 4-fold site of Al, with 4 N at 1.90 to 2.10 Å. Those two atoms are 2.95 Å apart. Its largest moments, in μB, are 0.87 on Ti.", "energy_eV": {"HSE06": -4735.225}, "of_which_Kumagai_Oba_correction_eV": 0.102, "nearest_atoms": ["Zn 0.77 0.45 -1.17", "Ti -0.77 -0.45 1.17", "N 0.85 0.49 0.87", "N 2.40 -0.53 -1.80", "N 0.74 2.35 -1.80", "N -2.48 0.49 0.69", "N -0.82 -2.40 0.69", "N -0.92 -0.53 -1.74", "N -0.81 -0.47 3.27"], "next_state_found": {"method": "HSE06", "higher_by_eV": {"HSE06": 0.06}, "net_spin_μB": 1, "structure": "One Ti lies on a 4-fold site of Al, with 4 N at 1.91 to 2.08 Å. One Zn lies on a 4-fold site of Al, with 4 N at 2.01 to 2.02 Å. Those two atoms are 3.08 Å apart. Its largest moments, in μB, are 0.86 on Ti."}}, {"method": "HSE06", "charge": -2, "stable_for_fermi_levels_eV": null, "net_spin_μB": 2, "structure": "One Zn lies on a 4-fold site of Al, with 4 N at 1.99 to 2.05 Å. One Ti lies on a 4-fold site of Al, with 4 N at 2.02 to 2.23 Å. Those two atoms are 2.93 Å apart. Its largest moments, in μB, are 1.56 on Ti.", "energy_eV": {"HSE06": -4729.574}, "of_which_Kumagai_Oba_correction_eV": 0.608}, {"method": "HSE06", "charge": -3, "stable_for_fermi_levels_eV": null, "net_spin_μB": 3, "structure": "One Zn lies on a 4-fold site of Al, with 4 N at 1.99 to 2.04 Å. One Ti lies on a 4-fold site of Al, with 4 N at 2.12 to 2.19 Å. Those two atoms are 3.14 Å apart. Its largest moments, in μB, are 1.84 on Ti.", "energy_eV": {"HSE06": -4723.037}, "of_which_Kumagai_Oba_correction_eV": 1.462}], "search": {"charges_tried": [-4, -3, -2, -1, 0, 1, 2, 3, 4], "r2SCAN_relaxations_in_the_small_cell": 484, "r2SCAN_relaxations_in_the_main_cell": 45, "HSE06_relaxations": 17}, "host_crystal": {"lattice": "relaxed in r²SCAN", "primitive_cell_Å": ["3.1066 0.0000 0.0000", "-1.5533 2.6904 0.0000", "0.0000 0.0000 4.9785"], "atoms_Å": ["Al 0.0000 1.7936 0.0010", "Al 1.5533 0.8968 2.4902", "N 0.0000 1.7936 1.9008", "N 1.5533 0.8968 4.3900"], "static_permittivity_in_r2SCAN_xx_yy_zz": [7.7, 7.7, 9.1], "supercells": {"small": {"atoms": 72, "nearest_image_Å": 9.6}, "main": {"atoms": 160, "nearest_image_Å": 12.4, "matrix": [[-4, 0, 0], [1, -2, 2], [2, 5, 0]], "k_point": [0.188, 0.145, 0.25]}, "large": {"atoms": 320, "nearest_image_Å": 15.9}}}, "run_times": ["search of many r²SCAN relaxations, four at a time, in the small cell, 13 runs (72 atoms): 340 to 1,335 s each on 16 vCPUs (AMD EPYC, Intel Xeon).", "r²SCAN relaxation, in the main cell, 49 runs: 26 to 259 s each on 8 vCPUs (AMD EPYC, Intel Xeon).", "HSE06 band edges, in the primitive cell (4 atoms): 8 s on 32 vCPUs (AMD EPYC).", "r²SCAN band edges, in the primitive cell, 2 runs (4 atoms): 6 to 10 s each on 32 vCPUs (AMD EPYC).", "HSE06 relaxation, in the main cell, 18 runs: 5 to 19 s each on one H100.", "r²SCAN relaxation, in the large cell: 29 s on 32 vCPUs (AMD EPYC).", "r²SCAN relaxation, in the large cell, 4 runs: 5 to 7 s each on one H100.", "PBE0 relaxation, in the main cell, 5 runs: 4 to 8 s each on one H100.", "PBE0 band edges, in the primitive cell (4 atoms): 9 s on 32 vCPUs (AMD EPYC)."]}